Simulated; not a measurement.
{"formula": "Rb3NpF6", "space_group": "P2_1/c", "property": "effective masses", "method": {"name": "r²SCAN without spin–orbit coupling or phonons, as the bare bands' conductivity masses, averaged over each edge's carriers at 300 K", "program": "The DFT code and BoltzTraP2 26.3.1"}, "notes": ["A carrier's mass is the harmonic mean over directions.", "The distance to the next band is the least at one k-point, among the states within 0.1 eV of the edge.", "A density-of-states mass is that of one band with both spins which would hold as many carriers.", "The moments are held in their order, which a real crystal may have lost at 300 K. Another order, even of nearly the same energy, can halve or double a heavy mass.", "Values are capped at 50 mₑ. A heavier mass is only rough, and the interpolation's noise can make it far too light.", "In reality an actinide's 5f bands are much changed by spin–orbit coupling and by correlation, which are left out, so the figures for any edge that is made of them are only a rough guide.", "The remaining notes are on the crystal's structure and ground state.", "A partly filled 5f shell has several states in r²SCAN, and a calculation can end in one that is up to 0.1 eV per atom above the lowest, with another gap and another ranking of the magnetic orders.", "The ground state's moments on neptunium are the spins alone, without the orbital moments that spin–orbit coupling brings. The real moments on neptunium, and their order, may be quite different, or they may vanish.", "r²SCAN puts the filled 5f levels of neptunium too high and the empty ones too low, so the real gap may be much wider than r²SCAN's, as it was by 1.5 to 2 eV in our tests of three dioxides.", "With spin–orbit coupling a gap in r²SCAN is usually too narrow, so it needn't be nearer the real one than the gap without.", "r²SCAN can choose the wrong magnetic order, or give one to a crystal that really has none."], "caution": "Some of these results are doubtful; see the notes after them.", "structure": {"cell": {"a": 6.681, "b": 6.949, "c": 11.389, "beta": 123.44}, "sites": [["Rb", "2a", 0, 0, 0], ["Rb", "4e", 0.2166, 0.0546, 0.7417], ["Np", "2d", 0.5, 0, 0.5], ["F", "4e", 0.1702, 0.1809, 0.4456], ["F", "4e", 0.2403, 0.7387, 0.4177], ["F", "4e", 0.397, 0.0652, 0.2738]], "relaxed_in": "r²SCAN", "starting_structure": "a calculated one from the Alexandria database"}, "values": {"electron_mass_mₑ": 0.53, "electron_masses_by_direction_mₑ": {"at 7° from the normal to the ab plane": 0.51, "at 7° from a": 0.54, "along b": 0.55}, "electron_density_of_states_mass_mₑ": 0.34, "effective_density_of_conduction_states_at_300_K_per_cm3": 4.9e+18, "conduction_bottom_at": "Γ", "distance_to_the_next_conduction_band_of_its_spin_eV": 0.56, "distance_to_the_conduction_bottom_of_the_other_spin_eV": 0.11, "hole_mass_mₑ": "over 50", "hole_masses_by_direction_mₑ": {"at 17° from the normal to the ab plane": "over 50", "along b": "over 50", "at 17° from a": "over 50"}, "hole_density_of_states_mass_mₑ": 27, "effective_density_of_valence_states_at_300_K_per_cm3": 3.5e+21, "valence_top_at": "Γ", "distance_to_the_next_valence_band_of_its_spin_eV": 0.0, "distance_to_the_valence_top_of_the_other_spin_eV": "over 3"}, "ground_state": {"method": "r²SCAN", "program": "dft", "energy_above_hull_meV_per_atom": 47, "magnetic_order": "ferromagnetic", "kind_of_order_is_decided_in_this_method": false}, "notes_on_the_results": {"notes": ["Holes, whose edge lies at Γ: 370 mₑ at 17° from the normal to the ab plane, 830 along b and 1100 at 17° from a, with a harmonic mean of 620. Their density-of-states mass, that of one band with both spins which would hold as many carriers as all their valleys do, is 26.7 mₑ. At the edge's own wavevector, the next band of its spin lies 0.01 eV lower. Among the states within 0.1 eV of the edge, that vertical distance falls to zero. The other spin's edge lies about 5.60 eV lower.", "The gap of these bands, 1.08 eV, is well under HSE06's, 2.43, so their edges may be other states than the real ones, or have other shapes.", "The remaining notes are on the crystal's structure and ground state.", "The magnetic order is undecided, since the lowest states are too close to rank with confidence.", "The gap depends on the order: in r²SCAN and on the same k-points, another state, with opposed spins and no net moment, has a gap that is 0.05 eV wider."], "on_the_method": {"known_error": "We have no test on magnets or on bands as narrow as its holes', whose masses depend strongly on the functional, and whose real carriers often hop as small polarons."}}, "run_times": {"this_property": ["r²SCAN single point with band energies, 5 runs (20 atoms, 96 k-points, spin-polarised): from 85 s (bands at 39 k-points) to 2.3 min (bands at 320 k-points) on 16 vCPUs, summing to 9.2 min.", "BoltzTraP2, band interpolation and Boltzmann transport (20 atoms, 10 bands, 222 irreducible k-points): 6 s on 4 vCPUs (AMD EPYC).", "Together these used 2.4 vCPU-hours."]}}